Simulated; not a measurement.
{"formula": "K2Na2IrO4", "space_group": "P2_1/c", "property": "surface energy and band edges", "of": {"face": "(0 0 1)", "termination": "half a plane of K, with O at 0.60 Å, Na2O at 0.84 Å, KIrO at 1.95 Å, O at 2.08 Å, O at 2.26 Å, KIrO at 2.38 Å, Na2O at 3.49 Å, O at 3.73 Å and 2 K at 4.31 Å beneath it as cut"}, "method": {"name": "r²SCAN on a slab, with HSE06 for the band edges that are marked so", "program": "dft", "known_error": "Magnets with a gap are untested, and on ten faces of other crystals ionisation energies were on average 0.8 eV too low in r²SCAN and 0.4 eV off in HSE06, and up to 1.7 and 1.1 too low."}, "notes": ["The slab was started in the crystal's magnetic order, and no other was tried at the face.", "The moments are sizes, for each element's outermost atoms, however deep those lie. Each is within a sphere whose radius is about 0.4 of its atom's shortest bond, so a change in that bond at the face changes the value by that alone.", "The cut leaves half of one plane on each side, and a face that ends in a whole plane can have very different values.", "The cut breaks 9.0 K–O (2.72 to 2.74 Å) and 9.0 Na–O (2.35 to 2.40 Å) bonds per nm², for the two new faces together.", "The slab's atoms weren't shaken in DFT, so any distortion that orders the orbitals at the face may have been missed. In our tests with a U on six faces whose ions have a choice of orbitals, shaking lowered two surface energies, by 12 and 23%.", "The slab is bare and stoichiometric. A learned potential (PET-OMat) chose its cut and starting positions, from which r²SCAN relaxed it, with its middle held. A reconstruction may have been missed.", "The remaining notes are on the crystal's structure and ground state.", "With spin–orbit coupling a gap in r²SCAN is usually too narrow, so it needn't be nearer the real one than the gap without.", "The magnetic orders were compared without spin–orbit coupling, which is strong on Ir, and can change which is lowest.", "r²SCAN can choose the wrong magnetic order, or give one to a crystal that really has none."], "caution": "The crystal's structure or ground state is in some doubt; see the notes after the results.", "values": {"surface_energy_J_per_m2": 0.51, "ionisation_energy_eV": 2.43, "electron_affinity_eV": 1.22, "ionisation_energy_hse06_eV": 3.31, "electron_affinity_hse06_eV": 0.76, "gap_at_face_eV": 1.21, "tensile_surface_stress_averaged_over_directions_N_per_m": -0.2, "outer_atoms_move_out_from_slab_middle_A": {"K": -0.06}, "moment_within_spheres_of_topmost_atoms_μB": {"Ir": 1.15}, "their_moment_within_spheres_in_the_crystal_μB": {"Ir": 1.18}}, "structure": {"cell": {"a": 5.986, "b": 11.111, "c": 9.306, "beta": 112.91}, "sites": [["K", "4e", 0.1548, 0.133, 0.2789], ["K", "4e", 0.1657, 0.6377, 0.0027], ["Na", "4e", 0.0668, 0.1081, 0.9069], ["Na", "4e", 0.4313, 0.6128, 0.405], ["Ir", "4e", 0.4862, 0.13, 0.7297], ["O", "4e", 0.2168, 0.0346, 0.7243], ["O", "4e", 0.2415, 0.7248, 0.7603], ["O", "4e", 0.2789, 0.2314, 0.5671], ["O", "4e", 0.2983, 0.5348, 0.5994]], "relaxed_in": "r²SCAN", "starting_structure": "a calculated one from the Materials Project", "slab": {"atoms": 216, "thickness_A": 25.7, "surface_cell": {"a": 11.11, "b": 11.97, "gamma": 90.0}}}, "ground_state": {"method": "r²SCAN", "program": "dft", "energy_above_hull_meV_per_atom": 0, "magnetic_order": "antiferromagnetic"}, "notes_on_the_results": {"notes": ["The values leave out spin–orbit coupling, which takes the crystal's gap from 1.21 to 1.07 eV, and can move both band edges.", "The remaining notes are on the crystal's structure and ground state.", "The ground state's band edges weren't searched for again with spin–orbit coupling, so its gap with that may be too wide.", "Without a U, the gap in r²SCAN of a compound with moments on an open d shell can be several times too narrow."]}, "run_times": {"this_property": ["The learned potential PET-OMat, first guess at the structure, which DFT may not use (72 atoms): 12 s on 4 vCPUs (AMD EPYC).", "The learned potential PET-OMat, screening and relaxations of candidate slabs, 5 runs: from 15 s (at most 96 atoms) to 9.6 min (at most 200 atoms, 6 faces) on 16 vCPUs, summing to 21 min.", "r²SCAN relaxation in a fixed cell, 8 runs (spin-polarised, cell with vacuum): from 97 s (72 atoms, 4 k-points, 9 steps) to 6.7 min (216 atoms, 4 k-points, 4 steps) on 16 vCPUs (AMD EPYC), summing to 34 min.", "r²SCAN single point, 15 runs (spin-polarised): from 25 s (72 atoms, 12 k-points) to 5.0 min (216 atoms, 4 k-points, cell with vacuum) on 16 vCPUs (AMD EPYC), summing to 35 min.", "r²SCAN single point with band energies, 5 runs (spin-polarised): from 17 s (72 atoms, 6 k-points, bands at 1 k-point) to 14 min (216 atoms, 4 k-points, bands at 12 k-points, cell with vacuum) on 16 vCPUs (AMD EPYC), summing to 42 min.", "HSE06 single point with band energies (72 atoms, 4 k-points, bands at 3 k-points, spin-polarised): 68 s on 32 vCPUs (AMD EPYC).", "HSE06 single point, 2 runs (144 atoms, 4 k-points, spin-polarised, cell with vacuum): 14 to 16 min each on 32 vCPUs (Intel Xeon).", "HSE06 single point, 2 runs (4 k-points, spin-polarised, cell with vacuum): 5.0 min (72 atoms) and 23 min (144 atoms) on 16 vCPUs (AMD EPYC).", "Together these used 60 vCPU-hours.", "These runs were for 4 cuts of its faces together."]}}